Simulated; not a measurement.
{"step": "CH3C(CH3)N* → CH3C(CH2)N* + H*", "face": "η₂-CuAl(001)", "about": "Part of a network of reactions for the thermal atomic layer deposition of CuAl on itself. The slab was cut from the crystal at rev-vdW-DF2's lattice (a = 12.064, b = 4.085, c = 6.914 Å), and is 11.3 Å thick, with its lowest 70% of atoms held and Al and Cu outermost. That cell is monoclinic, with β = 124.9°. In rev-vdW-DF2 it had the lowest surface energy of 43 endings of 6 low-index faces that aren't polar, each in its smallest cell, at chemical potentials midway between those of the film's equilibria with its two neighbouring solids. In rev-vdW-DF2's tests of this slab with Cl, CO and an adatom, a finer k-mesh than the energies' moved an energy of adsorption by up to 0.02 eV (1.6%), a wider cell (where the site was the same) by 0.01 eV (1.1%), and more held layers by 0.05 eV (3.6%), where the percentages are of those energies' mean size. The film is taken to be this form of the crystal, though it may grow in another, or be amorphous.", "method": "Plane-wave PAW DFT in our DFT code. rev-vdW-DF2 made the structures and vibrations, from starts that learned potentials proposed, and r²SCAN+rVV10, optB88-vdW and RPBE are single points on those structures. optB88-vdW is close kin to rev-vdW-DF2, so their agreement shows little, and RPBE has no dispersion, so it binds large fragments too weakly. A star marks what is adsorbed. Each fragment is alone in its cell on a clean face, where a film that grows is crowded and rough. Energies are electronic, with no zero-point energy unless they say so. The slab is Al60Cu55, with its lowest 80 atoms held, in a cell of 1.23 nm² by 30 Å, with a dipole correction. Its k-mesh is 2×2 shifted for structures and 3×3 shifted for energies, which are extrapolated from a Gaussian smearing of 0.2 eV. Each energy had a search for lower electronic states. rev-vdW-DF2's also tested for a magnet, and the other methods have spin only where it found one. Wavenumbers are with the slab held still, so by the reduced mass the stretch of a bond to one of its atoms is too low, by up to about half where that atom is much the lighter. Reactants and products are each at their lowest found, and apart, from runs that aren't among those timed here. Atoms count as bonded within 1.22 times the sum of their covalent radii plus 0.1 Å, and hollows of different stacking aren't told apart.", "search": "The learned potential PET-MAD began 18 scans and 40 guesses with the bonds half made, and refined the lowest, which it also tried at 24 other places. Another learned potential climbed from 32 copies of the lowest tops. DFT tried 3 of the lowest paths, and a lower one may exist. Moves between sites and conformers are taken to be faster than the step. One calculator jumped between all these structures, which is the likely cause of any warning on its trajectory's energy.", "known_errors": ["Against 15 barriers of small molecules on Ru, Rh, Ir and NiAl, derived from measurements (three are those of functionals that match molecular beams, one of them RPBE), the mean absolute error was 0.41 eV (46% of the mean size) in rev-vdW-DF2, 0.50 (55%) in r²SCAN+rVV10, 0.35 (39%) in optB88-vdW and 0.16 (18%) in RPBE. On average rev-vdW-DF2 put the 7 from the gas 0.56 eV (77%) too low, the 5 splittings on the surface 0.29 eV (31%) too low and the 3 recombinations 0.28 eV (22%) too high. In rev-vdW-DF2, 29 differences between them of over 0.2 eV (0.87 on average) were 58% off, and 86% had the right sign. So rev-vdW-DF2 missed our pass mark (0.2 eV and 25%, with differences under 50% off and 85% right in sign). RPBE met it. Trends between faces are barely tested. No measured case had a halogen, a precursor or a large ligand, or was on Mo or a silicide.", "A random 162 steps were searched again on PET-MAD alone, about three times as hard and from another seed. In rev-vdW-DF2 its top was over 0.1 eV lower (about 14% of a typical barrier) in 24, and that much higher in 11. Only 10 of the lower ones were converged saddles that lead to the products, and those were at most 0.5 eV lower.", "As a test of the program alone, VASP made r²SCAN+rVV10 single points on the same structures for 1099 steps of smaller fragments without spin. Its barriers differed from our DFT code's by a mean 0.004 eV (0.6% of their mean size), and by at most 0.03."], "outcome": "The top is a saddle that was converged on DFT's forces, with a negative curvature along its mode. DFT relaxations from its two sides gave the structures before and after it. Those could stop at 0.05 eV/Å, so either may be a shelf and no true minimum.", "top_above_the_reactants_eV": {"rev-vdW-DF2": 1.1, "r²SCAN+rVV10": 1.23, "optB88-vdW": 1.05, "RPBE": 1.35, "range": "0.30 eV, 25% of their mean size (0.18 eV without RPBE)"}, "reaction_energy_eV": {"rev-vdW-DF2": -0.02, "r²SCAN+rVV10": 0.05, "optB88-vdW": -0.1, "RPBE": 0.28, "range": "0.38 eV, 338% of their mean size (0.15 eV without RPBE)", "signs": "differ"}, "rates": {"about": "By transition-state theory, at kT/h over the highest in free energy of the top and the two sides, with no tunnelling, diffusion or count of equivalent paths. Where two fragments meet, a constant is per site, and is to be multiplied by both coverages. The adsorbate's atoms vibrate harmonically on a rigid slab, with imaginary modes and those under 50 cm⁻¹ raised to that, which understates the entropy of what is loosely bound.", "°C": [200, 300, 400], "forward": {"rev-vdW-DF2_zero_point_change_to_the_top_eV": -0.18, "rev-vdW-DF2_prefactor_over_the_top_at_300_°C_per_s": "3.6e+11", "log10_rate_constant_per_s": {"rev-vdW-DF2": [1.7, 3.5, 4.7], "r²SCAN+rVV10": [0.3, 2.3, 3.7], "optB88-vdW": [2.2, 3.9, 5.0], "RPBE": [-0.9, 1.3, 2.8], "range": [3.1, 2.6, 2.2], "range_without_RPBE": [1.9, 1.6, 1.3]}}, "backward": {"rev-vdW-DF2_zero_point_change_to_the_top_eV": -0.05, "rev-vdW-DF2_prefactor_over_the_top_at_300_°C_per_s": "9.6e+12", "log10_rate_constant_per_s": {"rev-vdW-DF2": [1.6, 3.6, 5.0], "r²SCAN+rVV10": [0.8, 3.0, 4.5], "optB88-vdW": [1.2, 3.3, 4.8], "RPBE": [2.1, 4.0, 5.4], "range": [1.3, 1.0, 0.9], "range_without_RPBE": [0.8, 0.6, 0.5]}}}, "in_rev-vdW-DF2": {"apart": {"CH3C(CH3)N*": "N to 2 Al", "CH3C(CH2)N*": "C to 1 Al; N to 2 Al", "H*": "H to 1 Al"}, "along_the_path": {"before": {"eV_against_the_top_on_the_structures_mesh": -1.06, "parting_C1–H3_Å": 1.1, "bonded": "N to 2 Al"}, "top": {"eV_against_the_top_on_the_structures_mesh": 0.0, "parting_C1–H3_Å": 1.82, "bonded": "H to 1 Al; N to 2 Al"}, "after": {"eV_against_the_top_on_the_structures_mesh": -0.19, "parting_C1–H3_Å": 3.06, "bonded": "H to 1 Al; N to 2 Al"}}, "at_the_top": {"bonds_to_the_slab_Å": {"H3–Al(s)": [1.71], "N10–Al(s)": [1.94, 1.95]}, "own_bonds_Å": {"C1–C5": 1.39, "C5–C6": 1.5, "C5–N10": 1.35}, "bader_charge_e": -1.69, "bader_charges_e": {"C1": -0.07, "C5": 0.5, "C6": 0.0, "N10": -1.7}, "work_function_eV": {"clean": 4.09, "with_it": 3.93}, "largest_move_of_a_slab_atom_Å": 0.58, "wavenumbers_cm-1": "454i 76 100 166 189 245 293 390 462 489 628 641 708 820 869 976 995 1024 1099 1316 1345 1374 1414 1432 1498 2860 2971 3023 3033 3130", "structure_Å": "C1 0.00 0.00 2.98; H2 0.12 0.99 2.53; H3 -1.30 -0.36 1.77; H4 -0.54 -0.04 3.93; C5 0.77 -1.07 2.56; C6 0.64 -2.39 3.28; H7 -0.10 -3.01 2.73; H8 0.29 -2.27 4.31; H9 1.59 -2.94 3.28; N10 1.44 -1.04 1.39; Al(s) -1.83 -0.76 0.19; Al(s) 1.49 0.49 0.19; Al(s) 1.74 -2.58 0.25"}}, "run_times": ["a search for a fragment's poses with the learned potential PET-MAD (125 atoms): 815 s on 16 vCPUs (AMD EPYC).", "a search for a step's saddles with the learned potential PET-MAD (125 atoms): 1,313 s on 16 vCPUs (Intel Xeon).", "rev-vdW-DF2 search for a saddle and its ends in our DFT code, with the learned potential PET-MAD choosing the steps, 2 runs (125 atoms): 787 to 862 s each on 16 vCPUs (AMD EPYC, Intel Xeon).", "rev-vdW-DF2 relaxation of a slab in our DFT code (115 atoms): 109 s on 16 vCPUs (Intel Xeon).", "rev-vdW-DF2 single point on a slab in our DFT code, with a search for lower electronic states, 3 runs (115 to 125 atoms): 36 to 795 s each on 16 vCPUs (AMD EPYC, Intel Xeon).", "r²SCAN+rVV10 single point on a slab in our DFT code, with a search for lower electronic states, 2 runs (115 to 125 atoms): 228 to 693 s each on 16 vCPUs (AMD EPYC, Intel Xeon).", "optB88-vdW single point on a slab in our DFT code, with a search for lower electronic states, 2 runs (115 to 125 atoms): 135 to 319 s each on 16 vCPUs (Intel Xeon).", "RPBE single point on a slab in our DFT code, with a search for lower electronic states, 2 runs (115 to 125 atoms): 57 to 85 s each on 16 vCPUs (AMD EPYC).", "searches for saddles and their ends with a learned potential, and not DFT (125 atoms): 31 s on one shared H100.", "rev-vdW-DF2 force constants of an adsorbate by finite differences in our DFT code, 2 runs (125 atoms): 643 to 1,359 s each on 16 vCPUs (AMD EPYC, Intel Xeon)."]}